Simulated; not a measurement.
{"formula": "KIn(TeO3)2", "space_group": "Pnma", "property": "lattice thermal conductivity", "of": {"temperature_K": 600}, "method": {"name": "the phonons' Boltzmann equation with three-phonon, four-phonon and isotope scattering, and wave-like tunnelling between branches, on forces from r²SCAN", "program": "The DFT code, phono3py 4.13 and FourPhonon 1.3, with our own scripts for the force constants", "known_error": "In our tests near 300 K, some in PBEsol, crystals that were too anharmonic for this method or had imaginary modes came out at 0.3 to 4 times the measured value."}, "notes": ["An element's sites are numbered in the order in which the structure lists them.", "Wavevectors q are in the reciprocal axes of the conventional cell.", "The values leave out spin–orbit coupling.", "The remaining notes are on the crystal's structure and ground state.", "The gap in r²SCAN is typically 20 to 30% too narrow, by our tests."], "caution": "Some of these results are doubtful; see the notes after them.", "values": {"conductivity_W_per_m_K": null}, "structure": {"cell": {"a": 13.387, "b": 5.852, "c": 8.313}, "sites": [["K", "4c", 0.129, 0.25, 0.0024], ["In", "4c", 0.4064, 0.25, 0.7891], ["Te", "4c", 0.1978, 0.25, 0.5122], ["Te", "4c", 0.4255, 0.25, 0.2137], ["O", "4c", 0.3363, 0.25, 0.5531], ["O", "4c", 0.4878, 0.25, 0.012], ["O", "8d", 0.0051, 0.5078, 0.8064], ["O", "8d", 0.2023, 0.005, 0.3676]], "relaxed_in": "r²SCAN", "starting_structure": "a measured one from the Crystallography Open Database"}, "ground_state": {"method": "r²SCAN", "program": "dft", "energy_above_hull_meV_per_atom": 0, "magnetic_order": "none"}, "notes_on_the_results": {"notes": ["The conductivity isn't settled, since at 600 K the calculated widths of its phonons are on average 11.3% of their frequencies, and we trust this perturbation theory only up to 8%. Without four-phonon scattering, whose calculated rates are unsure once they are so high, the mean width would be 6.2%. The fitted force constants give no imaginary phonon.", "The solution itself came to 0.97 W/(m K), as a mean over directions. That and the figures below may be far off, and count as no values. In our tests, crystals that were too anharmonic mostly came out at 0.4 to 0.9 times their measured conductivities, but CuI at 4 times. The force constants were fitted to the forces in 36 randomly displaced supercells, with Born charges found by perturbation theory with r²SCAN.", "By direction, the solution came to 0.78 W/(m K) along a, 1.42 along b and 0.71 along c.", "The heat capacity is 2.38 MJ/(m³ K). In displacements as large as classical thermal motion's, the cubic forces are 25% of the harmonic ones. The strongest bonds set that figure, which says little of a loosely held atom. Over all the modes, most of which carry little heat, the phonons' widths are on average 11.3% of their frequencies, and would be 6.2% without four-phonon scattering. Four-phonon collisions make 32% of the scattering of those that carry the heat.", "Half of the heat is carried by phonons below 41 cm⁻¹, and nine tenths below 189, in a spectrum that reaches 811 and whose widest gap runs from 462 to 651. Half is carried by free paths of over 7.2 nm, in modes that hold 0.54% of the heat capacity. Half is carried by phonons that are faster than 2.1 km/s, and half by those that live longer than 3.2 ps. These medians follow whichever modes still carry the heat, so more scattering can raise them. Those figures are of the mean over directions. In the worst one, half of the heat is carried by modes that hold 0.19% of the heat capacity, and the carriers' velocities have a median component that way of 1.6 km/s, and their lifetimes a median of 4.8 ps. In the best, those are 0.56%, 1.7 km/s and 2.2 ps.", "By frequency, in steps of 50 cm⁻¹ from zero, the shares of the heat are 67, 14, 6, 4, 2, 2, 1 and 0%, with 5% above 400. By branch, counted from the lowest at each wavevector, the first 6 carry 21, 24, 13, 8, 4 and 2%, and the other 114 together 27%.", "These are the 8 modes with the largest shares of the heat on this mesh of 105 wavevectors, each with its number of equivalent wavevectors, its frequency, speed and lifetime, and their joint share: branch 4 at q = (0, 1/7, 1/5), ×4, 48 cm⁻¹, 3.8 km/s, 3.5 ps, 4.1%; branch 2 at q = (0, 1/7, 0), ×2, 21 cm⁻¹, 2.6 km/s, 12 ps, 3.7%; branch 3 at q = (1/3, 0, 0), ×2, 26 cm⁻¹, 2.8 km/s, 8.3 ps, 3.5%; branch 2 at q = (0, 0, 1/5), ×2, 20 cm⁻¹, 2.4 km/s, 12 ps, 3.2%; branch 1 at q = (0, 1/7, 0), ×2, 21 cm⁻¹, 2.5 km/s, 10 ps, 3.2%; branch 1 at q = (1/3, 0, 1/5), ×4, 19 cm⁻¹, 1.8 km/s, 12 ps, 3.1%; branch 2 at q = (1/3, 0, 0), ×2, 22 cm⁻¹, 2.5 km/s, 9.2 ps, 3.0%; branch 2 at q = (1/3, 1/7, 1/5), ×8, 34 cm⁻¹, 2.1 km/s, 4.8 ps, 3.0%. The modes nearest Γ also stand for the longer waves that the mesh misses, so their shares, and those of the lowest frequencies, depend on the mesh. The four-phonon rates are sampled at random, so the lifetime and share of a mode that is scattered mostly that way can be far off.", "It would be 32% higher without four-phonon scattering, the same with one isotope of each element, and the same by relaxation times, which treat every collision as resisting the flow. Tunnelling between modes gives 51% of it, or 0.50 W/(m K), which is left out of the shares of the heat above. Our own correction for the longest sound waves, which phono3py's mesh samples poorly, gives 9% of the conductivity. In grains of 100 nm, whose walls scatter every phonon, it is 0.92 W/(m K), or 95% as much. That includes 0.50 W/(m K) of tunnelling, which was calculated again with the walls' scattering added to the modes' widths. Of the heat in those grains, tunnelling aside, half is carried below 41 cm⁻¹ and nine tenths below 211, and the lowest three branches carry 54%. With tunnelling, the conductivity within such a grain is 0.73 W/(m K) along a, 1.35 along b and 0.67 along c. Tunnelling isn't calculated again for the mean values without four-phonon scattering and with one isotope of each element, but is held at 0.50 W/(m K).", "By the fitted force constants, the lowest optical mode at Γ is 46 cm⁻¹, with 64% of its kinetic energy on Te (33% on Te1 and 31% on Te2), 18% on O and 12% on In; and the lowest mode of the waves that double the cell, at q = (1/2, 0, 0), is 28 cm⁻¹, moving the atoms mostly along c, with 53% of its kinetic energy on Te (28% on Te2 and 25% on Te1), 21% on In and 19% on O. Under 40 cm⁻¹ the fit can be off by tens of cm⁻¹, and can hide a weak instability. A mode can be low because its atoms are heavy, so these shares needn't show which atom is held most loosely.", "At 600 K its phonons are strongly damped. Heat then also shifts their frequencies, which is left out, and can change the value by a third or more.", "A separate calculation of its harmonic spectrum, by frozen waves, found no imaginary mode at its own wavevectors."]}, "run_times": {"this_property": ["Drawing of randomly displaced supercells: 3 s on 4 vCPUs (AMD EPYC).", "r²SCAN single point, 40 runs: from 12 s (160 atoms, 1 k-point) to 65 s (200 atoms, 2 k-points) on 16 vCPUs (AMD EPYC), summing to 17 min.", "r²SCAN DFPT permittivity and Born charges with their ground state (40 atoms, 18 k-points, further k-points of its own for the field's response): 50 s on 16 vCPUs (AMD EPYC).", "phono3py and FourPhonon, phonon Boltzmann transport with three-phonon scattering and randomly sampled four-phonon processes, after a fit of force constants to given forces (40 atoms, 105 three-phonon q-points): 6.3 min on 16 vCPUs (AMD EPYC).", "Together these used 6.5 vCPU-hours."]}}